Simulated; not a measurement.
{"formula": "RbTl(CO3)2", "space_group": "C2/c", "property": "band gap", "method": {"name": "HSE06, without phonons or spin–orbit coupling, but for the values that name the coupling", "program": "dft", "known_error": "In our tests on 150 semiconductors to which it gave 1 to 4 eV, HSE06 missed the measured gap by 0.3 eV on average, and was up to about 1 eV too narrow in ionic ones."}, "notes": ["The change that spin–orbit coupling makes to the gap is from HSE06 made self-consistent with it.", "Coordinates of k are in the reciprocal axes of the conventional cell."], "structure": {"cell": {"a": 9.04, "b": 9.518, "c": 7.201, "beta": 115.82}, "sites": [["Rb", "4e", 0, 0.1018, 0.25], ["Tl", "4e", 0, 0.6428, 0.25], ["C", "8f", 0.2196, 0.3954, 0.2336], ["O", "8f", 0.084, 0.3492, 0.0936], ["O", "8f", 0.1425, 0.1676, 0.7053], ["O", "8f", 0.2232, 0.4882, 0.8307]], "relaxed_in": "r²SCAN", "starting_structure": "a calculated one from the Alexandria database"}, "values": {"band_gap_eV": 3.31, "gap_type": "indirect", "valence_top_at": "zone-boundary point k = (0, 1, 0)", "conduction_bottom_at": "Γ", "least_direct_gap_eV": 3.72, "least_direct_gap_at": "Γ", "band_gap_with_spin_orbit_eV": 3.32, "least_direct_gap_with_spin_orbit_eV": 3.74}, "ground_state": {"method": "r²SCAN", "program": "dft", "energy_above_hull_meV_per_atom": 0, "band_gap_eV": 2.14, "band_gap_with_spin_orbit_eV": 2.15, "magnetic_order": "none"}, "run_times": {"this_property": ["HSE06 single point with band energies (20 atoms, 36 k-points, bands at 4 k-points): 34 s on 16 vCPUs (Intel Xeon).", "HSE06 single point (20 atoms, 12 k-points): 10 s on 16 vCPUs (Intel Xeon).", "HSE06+SOC single point (20 atoms, 12 k-points): 61 s on 16 vCPUs (Intel Xeon).", "Together these used 28 vCPU-minutes."]}}